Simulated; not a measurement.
{"formula": "Mg3HgO4", "space_group": "Pmn2_1", "property": "relaxed structure and formation energy", "method": {"name": "r²SCAN", "program": "dft", "known_error": "On oxides and halides in our tests, it missed measured formation enthalpies by 0.07 eV per atom and volumes by 1% on average. Its competing phases and elements may have used one too. Put on one zero, their energies agreed within 0.13 meV per atom in nine of ten, but about one magnetic run in fifty ended in another state."}, "notes": ["A learned potential took the relaxation's first steps, and DFT finished it. No distortion of lower symmetry was looked for, except any that an order of spins or orbitals brings, so the crystal may be unstable against one.", "The values with spin–orbit coupling rest on a further run, with no atom moved. All the others leave it out.", "The hull is built from a list of measured and predicted phases of these elements, in the same method. Most of those were relaxed by a learned potential and then loosely by DFT, which in a few left the potential's cell as it was.", "A label such as Mg1 counts that element's sites, in the structure's order.", "The formation energy is relative to hcp Mg, solid Hg and O₂ molecules.", "Our list of phases has no other structure of this formula, so none was compared.", "The gap in r²SCAN is typically 20 to 30% too narrow, by our tests."], "values": {"formation_energy_eV_per_atom": -2.203, "energy_above_hull_meV_per_atom": 128, "cohesive_energy_eV_per_atom": 4.32, "band_gap_eV": 1.66, "gap_is_direct": false, "least_direct_gap_eV": 1.73, "density_g_per_cm3": 5.36, "volume_Å3_per_atom": 13.07, "magnetic_order": "none", "formation_energy_with_spin_orbit_eV_per_atom": -2.204, "band_gap_with_spin_orbit_eV": 1.63, "least_direct_gap_with_spin_orbit_eV": 1.7, "dimensions_of_bonding": 3, "is_polar": true, "nearest_neighbours_Å": {"Mg–O": 1.96, "Hg–O": 2.25}, "neighbours": {"Mg1": "4 O (2 at 1.96 and 2 at 1.98 Å) [MgO₄ tetrahedron, angles 101 to 116°]", "Mg2": "4 O (2 at 1.97, 1 at 1.98 and 1 at 2.00 Å) [MgO₄ tetrahedron, angles 107 to 117°]", "Hg": "4 O (2 at 2.25, 1 at 2.27 and 1 at 2.31 Å) [HgO₄ tetrahedron]", "O1": "3 Mg at 1.98 Å and 1 Hg at 2.27 Å", "O2": "3 Mg (1 at 1.98 and 2 at 2.00 Å) and 1 Hg at 2.31 Å", "O3": "3 Mg (1 at 1.96 and 2 at 1.97 Å) and 1 Hg at 2.25 Å"}, "shortest_distances_of_other_pairs_Å": {"Mg–Mg": 3.29, "Mg–Hg": 3.31}, "lowest_mixture_of_other_formulas": [{"formula": "MgO", "space_group": "Fm-3m", "share_of_atoms": 0.5, "formation_energy_eV_per_atom": -2.973, "structure_is_from": "the Materials Project"}, {"formula": "MgHgO2", "space_group": "R-3m", "share_of_atoms": 0.5, "formation_energy_eV_per_atom": -1.69, "structure_is_by_analogy": true}], "energy_above_that_mixture_meV_per_atom": 128}, "structure": {"cell": {"a": 6.709, "b": 5.802, "c": 5.372}, "sites": [["Mg", "2a", 0, 0.1748, 0], ["Mg", "4b", 0.2488, 0.6645, 0.9991], ["Hg", "2a", 0, 0.8349, 0.4976], ["O", "2a", 0, 0.2065, 0.3661], ["O", "2a", 0, 0.8409, 0.9268], ["O", "4b", 0.225, 0.3499, 0.8647]], "relaxed_in": "r²SCAN", "before_relaxation": {"source": "a calculated one from the Alexandria database", "space_group": "Pmn2_1", "cell": {"a": 6.804, "b": 5.883, "c": 5.432}, "sites": [["Mg", "2a", 0, 0.1745, 0], ["Mg", "4b", 0.2488, 0.6644, 0.9995], ["Hg", "2a", 0, 0.835, 0.4943], ["O", "2a", 0, 0.208, 0.3664], ["O", "2a", 0, 0.8406, 0.9275], ["O", "4b", 0.2239, 0.3504, 0.8651]]}}, "notes_on_the_results": {"notes": ["Through its 4 O, each Mg shares corners with 8 Mg (Mg–O–Mg 113 to 118°) and 4 Hg. Through its 4 O, Hg shares corners with 12 Mg.", "No moments survive from a start with parallel spins.", "The band gap is indirect, from the zone-boundary point k = (0.5, 0, 0.5) to Γ. The least direct gap lies at Γ. Here k is in the reciprocal axes of the conventional cell."]}, "run_times": {"relaxation_and_ground_state": ["The learned potential PET-MAD, first guess at the structure, which DFT may not use (16 atoms): 10 s on 4 vCPUs (Intel Xeon).", "r²SCAN single point, 3 runs (16 atoms): from 8 s (36 k-points) to 19 s (200 k-points) on 4 vCPUs, summing to 44 s.", "r²SCAN relaxation (16 atoms, 48 k-points, 4 steps): 30 s on 4 vCPUs (Intel Xeon Platinum 8259CL).", "r²SCAN single point with band energies, 2 runs (16 atoms, 48 k-points): 20 s (bands at 17 k-points) and 64 s (bands at 87 k-points) on 4 vCPUs.", "r²SCAN+SOC single point with band energies (16 atoms, 36 k-points, bands at 13 k-points): 28 s on 4 vCPUs (AMD EPYC 9R45).", "Together these used 13 vCPU-minutes."]}}